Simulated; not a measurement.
{"formula": "Cu6Zn3Sn3Se4S8", "space_group": "Cm", "property": "surface energy and band edges", "of": {"face": "(0 0 1)", "terminations": ["half a plane of Cu, with Se at 1.31 Å beneath it as cut", "half a plane of Cu, with 2 S at 1.20 Å, ZnSn at 2.63 Å and SeS at 4.12 Å beneath it as cut"]}, "method": {"name": "r²SCAN on a slab", "program": "dft"}, "notes": ["The cut leaves half of one plane on each side, and a face that ends in a whole plane can have very different values.", "The cut breaks 9.9 Cu–S (2.29 Å) and 3.3 Cu–Se (2.44 Å) bonds per nm², for the two new faces together.", "The slab's two sides differ, so its energy and stress are their means, and any pair of numbers is in the order of the terminations.", "The slab is bare and stoichiometric. A learned potential (PET-OMat) chose its cut.", "The values leave out spin–orbit coupling.", "The remaining notes are on the crystal's structure and ground state.", "r²SCAN puts Cu's and Ag's filled d levels too high, so such a compound's gap is typically 0.6 to 1.1 eV too narrow, and can close."], "caution": "Some of these results are doubtful; see the notes after them.", "values": {"mean_surface_energy_J_per_m2": null, "ionisation_energy_eV": null, "electron_affinity_eV": null}, "structure": {"cell": {"a": 7.799, "b": 7.742, "c": 17.033, "beta": 103.3}, "sites": [["Cu", "4b", 0, 0.2345, 0], ["Cu", "4b", 0.1628, 0.2498, 0.3289], ["Cu", "4b", 0.3354, 0.2361, 0.6698], ["Zn", "2a", 0.1785, 0, 0.8422], ["Zn", "2a", 0.507, 0, 0.5133], ["Zn", "2a", 0.8412, 0, 0.1723], ["Sn", "2a", 0.0023, 0, 0.5086], ["Sn", "2a", 0.3323, 0, 0.1702], ["Sn", "2a", 0.6662, 0, 0.8401], ["Se", "2a", 0.2189, 0, 0.4168], ["Se", "2a", 0.5495, 0, 0.0791], ["Se", "2a", 0.695, 0, 0.4161], ["Se", "2a", 0.8852, 0, 0.7499], ["S", "2a", 0.0335, 0, 0.084], ["S", "2a", 0.3686, 0, 0.7529], ["S", "4b", 0.0493, 0.2551, 0.5973], ["S", "4b", 0.2141, 0.2437, 0.9275], ["S", "4b", 0.3772, 0.2565, 0.2578]], "relaxed_in": "r²SCAN", "starting_structure": "a calculated one from the Materials Project", "slab": {"atoms": 48, "thickness_A": 33.2, "surface_cell": {"a": 5.49, "b": 5.49, "gamma": 90.4}}}, "ground_state": {"method": "r²SCAN", "program": "dft", "energy_above_hull_meV_per_atom": 18, "magnetic_order": "none"}, "notes_on_the_results": {"notes": ["As cut, the slab seems to have an electric field inside, from a polar cut or from charge that passes between its sides, and it wasn't relaxed. Another termination of this face needn't have one. Such a field tilts a slab's levels, and makes its energy depend on its thickness. So its figures are unreliable, and none is given as a value.", "The remaining notes are on the crystal's structure and ground state.", "The ground state's band edges weren't searched for again with spin–orbit coupling, so its gap with that may be too wide."], "on_the_method": {"known_error": "None applies, since it gives no value."}}, "run_times": {"this_property": ["The learned potential PET-OMat, first guess at the structure, which DFT may not use (24 atoms): 11 s on 4 vCPUs (AMD EPYC).", "The learned potential PET-OMat, screening and relaxations of candidate slabs, 7 runs: from 64 s (at most 128 atoms, 1 face) to 5.0 min (at most 128 atoms, 15 faces) on 16 vCPUs (AMD EPYC), summing to 15 min.", "r²SCAN single point, 42 runs: from 31 s (24 atoms, 72 k-points) to 12 min (120 atoms, 28 k-points, cell with vacuum) on 16 vCPUs (AMD EPYC), summing to 3.0 h.", "r²SCAN relaxation in a fixed cell, 12 runs (cell with vacuum): from 95 s (72 atoms, 6 k-points, 5 steps) to 18 min (120 atoms, 15 k-points, 6 steps) on 16 vCPUs, summing to 72 min.", "HSE06 single point with band energies (24 atoms, 48 k-points, bands at 1 k-point): 65 s on 32 vCPUs (AMD EPYC).", "HSE06 single point (24 atoms, 48 k-points): 5.1 min on 32 vCPUs (AMD EPYC).", "HSE06 single point with band energies (24 atoms, 48 k-points, bands at 5 k-points): 2.1 min on 32 vCPUs (AMD EPYC).", "r²SCAN single point with band energies (24 atoms, 48 k-points, bands at 1 k-point): 22 s on 16 vCPUs (AMD EPYC).", "HSE06 single point, 4 runs (72 atoms, cell with vacuum): from 15 min (6 k-points) to 18 min (9 k-points) on 16 vCPUs (AMD EPYC), summing to 65 min.", "Together these used 93 vCPU-hours.", "These runs were for 9 cuts of its faces together."]}}